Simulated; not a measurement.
{"formula": "Ba3Ag3Sn8", "space_group": "C2/m", "property": "orbital make-up of the electronic states", "method": {"name": "r²SCAN, with Löwdin's projections of the states", "program": "our DFT code", "known_error": "In our tests on 61 crystals, our DFT code and VASP agreed within 0.05 eV on a centre and 1 point on a share nine times in ten, but another choice of orbitals often changes a share by 10 to 60% of itself, and typically moves a centre by 0.1 eV, or by 0.3 for an early metal's d and 0.7 for a metal's p."}, "notes": ["Our DFT code projects the states on free atoms' orbitals, made orthogonal by Löwdin's method, and our own script averages over energy, so counts and shares are approximate.", "A shell's centre is the mean energy of the middle 80% of its filled states, over all its element's atoms, and its marks are the means around their 10% and 90% points. Its count includes its share of the bonds, so a formally empty shell has one too.", "Energies are from the Fermi level, and states are counted down to −12 eV, or −17 for Ba 5p, Sn 5s and Sn 5p. A shell may have gaps between its marks, so its centre is a mean and needn't be a level. Weight in a distant band can pull a mark far out, and the centre too.", "Densities of states are of both spins, and are converged to about 5%, except beside narrow peaks and in dips. Those at the Fermi level are averaged over about 0.1 eV, so beside a steep edge they take in its tail.", "The rest of the states lies in shells that aren't named, such as most elements' outer s, or in no orbital, as between the atoms. Most metals' empty p shells aren't projected on, so their neighbours' counts and shares take in part of that weight.", "The empty d shell of Ba is projected on for the shares, and not for the counts.", "The d shell of Ba is wide enough to take in part of the neighbours' states, so its weight at the Fermi level can be too high.", "These states are calculated without spin–orbit coupling, which would split Ba 5p and Sn 5p."], "values": {"filled_shells": {"Ba 5p": {"electrons_per_atom": 6.0, "centre_eV": -14.05, "lower_mark_eV": -14.2, "upper_mark_eV": -13.5}, "Ag 4d": {"electrons_per_atom": 9.8, "centre_eV": -4.94, "lower_mark_eV": -5.6, "upper_mark_eV": -4.2}, "Sn 5s": {"electrons_per_atom": 1.6, "centre_eV": -7.14, "lower_mark_eV": -9.6, "upper_mark_eV": -2.5}, "Sn 5p": {"electrons_per_atom": 2.9, "centre_eV": -2.72, "lower_mark_eV": -7.2, "upper_mark_eV": -0.7}}, "states_at_the_fermi_level_per_eV_per_atom": 0.31, "mean_states_per_eV_per_atom_in_ranges_from_the_fermi_level": {"−1.5 to 0 eV": 0.45, "−0.3 to 0 eV": 0.27, "0 to 0.3 eV": 0.37, "0 to 1.5 eV": 0.48}, "shares_at_the_fermi_level_percent": {"Sn 5p": 60, "Ba 5d": 21, "Sn 5s": 9, "Ag 4d": 3, "the rest": 7}, "states_at_the_fermi_level_per_eV_per_atom_of_its_element": {"Ba 5d": 0.3, "Ag 4d": 0.045, "Sn 5s": 0.05, "Sn 5p": 0.33}}, "structure": {"cell": {"a": 18.099, "b": 5.066, "c": 10.755, "beta": 125.4}, "sites": [["Ba", "2a", 0, 0, 0], ["Ba", "4i", 0.3075, 0, 0.3122], ["Ag", "2c", 0, 0, 0.5], ["Ag", "4i", 0.3372, 0, 0.694], ["Sn", "4i", 0.1446, 0, 0.4207], ["Sn", "4i", 0.1508, 0, 0.8733], ["Sn", "4i", 0.348, 0, 0.9696], ["Sn", "4i", 0.4961, 0, 0.6953]], "relaxed_in": "r²SCAN", "starting_structure": "a calculated one from the Alexandria database"}, "ground_state": {"method": "r²SCAN", "program": "our DFT code", "energy_above_hull_meV_per_atom": 88, "magnetic_order": "none"}, "notes_on_the_results": {"notes": ["Within 1.5 eV of the Fermi level the density of states, per eV and atom and averaged over about 0.1 eV, is highest (0.67) at +1.30 eV. Within 1.5 eV of the Fermi level it is lowest (0.24) at −0.25 eV."]}, "run_times": {"this_property": ["Our DFT code, r²SCAN single point with density of states, 2 runs (14 atoms, 8×8×8 k-mesh, 14×14×14 k-mesh for the density of states): 6.3 to 15 min each on 16 vCPUs.", "Of these, the runs added for the analysis of the shells (methods run: r²SCAN) used 1.7 vCPU-hours.", "Of these, the runs added for the analysis of the Fermi level (methods run: r²SCAN) used 4.1 vCPU-hours.", "A calculation may also rest on runs that weren't added for it."]}}